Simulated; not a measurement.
{"formula": "RhPdSi", "space_group": "F-43m", "property": "relaxed structure and formation energy", "method": {"name": "r²SCAN", "program": "dft", "known_error": "On alloys and other crystals with few anions or none in our tests, it missed measured formation enthalpies by 0.05 eV per atom and volumes by 1.5% on average. Its competing phases and elements may have used any of our builds. Put on one zero, their energies agreed within 0.13 meV per atom in nine of ten, but about one magnetic run in fifty ended in another state."}, "notes": ["A learned potential took the relaxation's first steps, and DFT finished it. No distortion of lower symmetry was looked for, except any that an order of spins or orbitals brings, so the crystal may be unstable against one.", "The hull is built from a list of measured and predicted phases of these elements, in the same method. Most of those were relaxed by a learned potential and then loosely by DFT, which in a few left the potential's cell as it was.", "In our tests the cohesive energies of 22 transition metals missed by 0.4 eV per atom on average, and a compound carries its elements' errors in proportion.", "The states at the Fermi level are averaged over about 0.1 eV.", "The formation energy is relative to fcc Rh, fcc Pd (ferromagnetic in r²SCAN, unlike the real metal; the moments lower that metal by about 10 meV per Pd atom) and diamond Si.", "Our list of phases has no other structure of this formula, so none was compared."], "values": {"formation_energy_eV_per_atom": -0.756, "energy_above_hull_meV_per_atom": 0, "cohesive_energy_eV_per_atom": 5.49, "band_gap_eV": 0.0, "states_at_fermi_level_per_eV_per_atom": 0.39, "unenhanced_sommerfeld_coefficient_mJ_per_K2_per_mol_of_atoms": 0.92, "density_g_per_cm3": 8.92, "volume_Å3_per_atom": 14.73, "magnetic_order": "none", "dimensions_of_bonding": 3, "is_polar": false, "nearest_neighbours_Å": {"Pd–Si": 2.43, "Rh–Si": 2.43}, "neighbours": {"Rh": "4 Si at 2.43 Å and 6 Pd at 2.81 Å", "Pd": "4 Si at 2.43 Å and 6 Rh at 2.81 Å", "Si": "4 Pd at 2.43 Å and 4 Rh at 2.43 Å"}, "shortest_distances_of_other_pairs_Å": {"Rh–Rh": 3.97, "Pd–Pd": 3.97, "Si–Si": 3.97}, "lowest_mixture_of_other_formulas": [{"formula": "Rh3Si2", "space_group": "P-3m1", "share_of_atoms": 0.556, "formation_energy_eV_per_atom": -0.858, "structure_is_from": "the Materials Project"}, {"formula": "Pd3Si", "space_group": "Pnma", "share_of_atoms": 0.444, "formation_energy_eV_per_atom": -0.608, "structure_is_from": "the Materials Project"}], "energy_above_that_mixture_meV_per_atom": -9}, "structure": {"cell": {"a": 5.612}, "sites": [["Rh", "4a", 0, 0, 0], ["Pd", "4b", 0.5, 0.5, 0.5], ["Si", "4c", 0.25, 0.25, 0.25]], "relaxed_in": "r²SCAN", "before_relaxation": {"source": "a calculated one from the Alexandria database", "space_group": "F-43m", "cell": {"a": 5.66}, "sites": [["Rh", "4a", 0, 0, 0], ["Pd", "4b", 0.5, 0.5, 0.5], ["Si", "4c", 0.25, 0.25, 0.25]]}}, "notes_on_the_results": {"notes": ["The relaxed crystal is itself among the listed phases, one from Alexandria.", "No lower state came from starting with parallel spins."]}, "run_times": {"relaxation_and_ground_state": ["The learned potential PET-MAD, first guess at the structure, which DFT may not use (3 atoms): 16 s on 4 vCPUs (AMD EPYC).", "r²SCAN single point, 4 runs (3 atoms): from 5 s (6×6×6 k-mesh, spin-polarised) to 6 s (9×9×9 k-mesh, spin-polarised, light settings) on 4 vCPUs (AMD EPYC), summing to 22 s.", "r²SCAN relaxation, 2 runs (3 atoms): 9 s (1,024 k-points, 5 steps) and 14 s (17×17×17 k-mesh, 4 steps) on 4 vCPUs (AMD EPYC).", "r²SCAN single point with band energies (3 atoms, 1,024 k-points, bands at 177 k-points): 7 s on 4 vCPUs (AMD EPYC).", "Together these used 4.5 vCPU-minutes."]}}